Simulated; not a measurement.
{"property": "binding of a point defect to a dislocation", "host": "GaAs", "host_structure": "zinc-blende", "dislocation": "90° Shockley partial", "burgers_vector": "1/6⟨112⟩, 2.31 Å long", "line": "⟨110⟩", "glide_plane": "{111}", "core": "Ga core", "form": "glide set, with the double-period reconstruction", "defect": "C in place of As", "series": ["Substitutes for As, and its vacancy, at the 90° Shockley partial (Ga core; double period) in GaAs, by defect", "C in place of As at the dislocations of GaAs, by dislocation"], "definition": "The defect's energy in the perfect crystal less that at its best place found at the core, each over the same cell without it, so that a positive value means attraction. The defect is defined by the atoms added and removed, and may take any shape. The main value has the Fermi level at the middle of each method's own gap, and on each side the charge that HSE06 makes stable there, among those found. The cores' own bands keep their filling.", "cell": "A periodic cell of 576 atoms, 16.0 Å long along the line, has two straight dislocations of opposite sign, joined by a ribbon of intrinsic stacking fault. Each lies 20 Å from the nearest other, and the cell was strained to cancel its mean stress, except along the line. The two cores are chemically unlike, and can carry opposite charges, which shifts each one's electrostatic potential. One dislocation takes the defect.", "method": "Plane-wave PAW DFT in our DFT code, at 0 K, with no vibrations or spin–orbit coupling. Every run has a cutoff of 330 eV (the middle of its fade, and below the program's default for many elements), with our DFT code's larger frozen core for As, and Gaussian smearing of 0.01 eV. r²SCAN relaxed the structures, at its own lattice. The values in HSE06 and a dielectric-dependent r²SCAN hybrid (8.6% exact exchange, which is 1/ε∞ in r²SCAN) are single points on those. Each supercell's energy follows our DFT code's search for lower electronic states, magnetic ones included. The reference is a perfect supercell of 576 atoms with the same length along the line. Forces are under 0.02 eV/Å, at the k-point (¼, ¼, ¼). Charged cells have Kumagai and Oba's correction, with r²SCAN's static permittivity (a mean of 13.7), and the two cells are aligned by the potential at the atoms farthest from the cores. A charge counts only where our own test finds its carriers bound to the defect, and not spread through the cell or along a core. A carrier that only a hybrid's own relaxation would trap is missed.", "search": "At the core the learned potential PET-MAD made 64 relaxations, from unlike sites and from random leaps. At each charge of the main search another learned potential relaxed 44 starts. DFT relaxed 29 structures: the lowest of those and some sites picked for their strain or bonding, and at other charges its own lowest and some with a bond opened, and some for their likeness to the crystal's best. The perfect crystal was searched likewise, with 3 in DFT.", "known_errors": "This kind of calculation missed its small check against measurements. In Si, r²SCAN binds neutral O 44% and neutral B 90% more strongly than measured, and neutral Au 53% more weakly, though measurements average over sites. A weaker check of sites, mostly against images of nitride alloys, passed with 9 of 10: in eight cases in GaN, AlN and diamond (four from one experiment) r²SCAN puts the solute on the observed side of the core, as its size alone would, and in GaN it picks the dislocation that gathers more Al, but not the one that gathers more Mg. Binding energies in other hosts, and the charge levels, are unchecked. In 15 repeats, a cell with 1.8 times the atoms changed r²SCAN's binding by 0.025 eV (3%) on average, and by up to 0.08 eV (20%) for a charged dopant in GaAs. In 5, a longer line changed it by 0.016 eV (1%) on average. In 29 random cases, two searches from different seeds, one twice as wide and neither with exchanges of atoms, gave main values within 0.05 eV in 25. For a vacancy and an interstitial in SiC they differed by 0.6 and 0.7 eV (19 and 66%). In 6 cases the energy at some charge differed by over 0.1 eV, so the other charges and the levels are less sure. On 67 bindings in 14 semiconductors, r²SCAN in VASP differed by 0.024 eV (2%) on average, and at most by 0.18 eV (43%), for Cu in InP. That leaves out five in which VASP ended in another spin state, and those in which it gave no value. In 58 tests of r²SCAN, PBEsol and RPBE on small cells, these settings gave forces within 0.5% of those at 600 eV with the default cores.", "doubts": ["A charged defect's binding here includes the electrostatic potential of a charged line, which depends on the distance to the other core, and in a real crystal on its screening.", "Some of these results are doubtful; see the notes after them."], "charge": {"at_the_core": 1, "in_the_perfect_crystal": -1}, "binding_energy_eV": {"r²SCAN": 0.29, "HSE06": 0.39, "dielectric-dependent r²SCAN hybrid": 0.33}, "agreement": "All find attraction. They span 0.10 eV, or 30% of their mean size.", "by_charge": {"+3": {"r²SCAN at the core": "4 Ga at 1.96–2.04 Å, 0.0 μB, but not stable while the clean core is neutral, so the core itself may hold these carriers", "r²SCAN in the perfect crystal": "not calculated"}, "+2": {"r²SCAN at the core": "4 Ga at 1.97–2.04 Å, 1.0 μB, but not stable while the clean core is neutral, so the core itself may hold these carriers", "r²SCAN in the perfect crystal": "not calculated"}, "+1": {"r²SCAN at the core": "4 Ga at 1.97–2.04 Å, 0.0 μB", "r²SCAN in the perfect crystal": "leaves holes in a band"}, "0": {"r²SCAN at the core": "4 Ga at 2.01–2.02 Å, 1.0 μB", "r²SCAN in the perfect crystal": "leaves holes in a band"}, "−1": {"r²SCAN at the core": "4 Ga at 1.99–2.04 Å, 0.0 μB", "r²SCAN in the perfect crystal": "4 Ga at 2.04 Å, 0.0 μB", "binding_eV": {"r²SCAN": 0.0, "HSE06": -0.01}}}, "charge_levels": {"about": "Transitions between the charges that count, in eV above the perfect crystal's valence edge, so with no shallow, hydrogen-like ones. HSE06 has only the charges that r²SCAN makes stable in or near its gap, at the core or in the crystal. The core's are given only within the window in which the clean core stays neutral, as judged by the clean array's bands and by opening a bond to trap two carriers. Here it's narrowed by a deeper trap, which separate runs found by relaxing a guest's charged form without the guest.", "r²SCAN": {"crystal's_gap": 0.96, "in_the_perfect_crystal": "none found", "window": [0.25, 0.82], "at_the_core": {"+1/−1": 0.63}, "binding_eV_with_the_Fermi_level_at_the_window's_ends": [0.75, 0.0]}, "HSE06": {"crystal's_gap": 1.36, "in_the_perfect_crystal": "none found", "window": [0.48, 1.19], "at_the_core": {"+1/−1": 0.88}, "binding_eV_with_the_Fermi_level_at_the_window's_ends": [0.79, -0.01]}}, "by_place": {"about": "r²SCAN's binding at each unlike place that it relaxed, with the charge −1 there and in the perfect crystal. It leaves out 2 where the defect didn't hold that charge or the other dislocation changed, which may be lower.", "columns": ["x from the core's middle (Å)", "y", "the clean site's volume (% over the crystal's)", "nearest atoms", "binding (eV)"], "rows": [[3.3, 3.0, -3.4, "4 Ga at 1.99–2.04 Å", 0.0], [-10.5, -10.3, 0.2, "4 Ga at 2.04 Å", -0.01, "between the dislocations"], [-3.4, 3.0, -2.4, "4 Ga at 2.00–2.05 Å", -0.01], [-4.2, -0.4, -2.8, "4 Ga at 2.00–2.04 Å", -0.12], [3.2, 2.9, -1.4, "4 Ga at 2.02–2.05 Å", -0.19], [-0.1, 3.0, -1.5, "4 Ga at 2.01–2.06 Å", -0.2], [0.8, -0.3, 2.0, "4 Ga at 2.02–2.09 Å", -0.47], [-2.4, -3.5, 8.1, "4 Ga at 2.07–2.15 Å", -0.96]]}, "structures_in_r²SCAN": {"about": "Of the main states. Atoms are given in Å from the guest, with z along the line, and at the core y normal to {111}. The crystal's nearest neighbours are 2.45 Å apart. A Löwdin charge depends on its basis, and suits only a comparison of the two places.", "clean_core": {"period_ang": 8.02, "in_8.02_ang_of_line": {"rings_of_3_4_5_or_7_atoms": {"5": 4, "7": 8}, "atoms_without_their_four_usual_neighbours": {"Ga bonded to 3 As and 1 Ga": 4}}, "shortest_and_longest_bonds_ang": {"Ga–As": [2.4, 2.6], "Ga–Ga": [2.47, 2.47]}, "least_and_greatest_bond_angle_deg": [92, 136]}, "at_the_core": {"ang_from_the_core's_middle": 4.7, "side": "the extra half-plane's (compressed)", "clean_site's_Voronoi_volume_percent_over_the_crystal's": -0.8, "clean_site's_neighbours": {"Ga": 4}, "electron's_potential_energy_at_the_clean_site_over_the_far_atoms'_eV": 0.36, "nearest_atoms": "4 Ga at 1.97–2.04 Å", "ang_off_its_site": 0.22, "host_atoms_that_moved_over_0.3_bonds": 3, "Lowdin_charge_e": -0.78, "moment_added_to_the_cell_muB": 0.0, "charge_correction_eV": 0.06, "atoms": ["C 0.00 0.00 0.00", "Ga -0.05 -1.96 0.10", "Ga 1.92 0.63 -0.08", "Ga -0.91 0.65 -1.70", "Ga -0.91 0.67 1.69", "As 3.22 -0.04 1.92", "As -3.22 -0.14 1.97", "As -3.23 -0.15 -1.96", "As 2.24 3.08 -0.05", "As -1.11 3.10 -1.98", "As -1.11 3.11 1.95", "As 3.27 -0.09 -2.04", "As -0.70 -3.35 -1.80", "As 0.01 -0.05 -3.91", "As -0.03 -0.01 3.93", "As -0.37 -3.27 2.16", "Ga -2.87 -2.58 2.07"]}, "in_the_perfect_crystal": {"nearest_atoms": "4 Ga at 2.04 Å", "ang_off_its_site": 0.0, "host_atoms_that_moved_over_0.3_bonds": 0, "Lowdin_charge_e": -0.75, "moment_added_to_the_cell_muB": 0.0, "charge_correction_eV": 0.04, "atoms": ["C 0.00 0.00 0.00", "Ga 1.92 0.68 0.00", "Ga 0.00 -2.04 0.00", "Ga -0.96 0.68 1.67", "Ga -0.96 0.68 -1.67", "As 1.12 -3.19 1.94", "As 1.12 -3.19 -1.95", "As -2.24 -3.19 0.00", "As 3.38 0.01 1.94", "As -3.37 0.01 1.96", "As -1.13 3.18 1.96", "As 3.38 0.01 -1.94", "As 2.26 3.18 0.00", "As -3.37 0.01 -1.96", "As -1.13 3.18 -1.96", "As -0.01 0.01 3.91", "As -0.01 0.01 -3.92"]}}, "notes_on_the_results": {"doubts": ["Atoms over two bonds from the defect moved by up to 1.1 Å, so the core has shifted or been rebuilt, and the value holds for one defect in each 16 Å of line."]}, "run_times": ["r²SCAN relaxation of the host alone in the dipole's cell, with a search for lower electronic states, in our DFT code (576 atoms): 49 s on one H100.", "a search of a defect's sites and shapes, with the learned potential PET-MAD, 2 runs (576 atoms): 131 to 203 s each on 16 vCPUs (AMD EPYC).", "r²SCAN relaxation of the defect in the dipole's cell, with a search for lower electronic states, in our DFT code, 16 runs (576 atoms): 43 to 309 s each on one H200.", "r²SCAN relaxation of the defect in the dipole's cell, with a search for lower electronic states, in our DFT code, 13 runs (576 atoms): 46 to 388 s each on one H100.", "relaxations with a learned potential, and not DFT, 8 runs (576 atoms): 4 to 19 s each on one shared H100.", "r²SCAN relaxation of the host after the guest has left, in the dipole's cell, with a search for lower electronic states, in our DFT code (576 atoms): 77 s on one H200.", "r²SCAN relaxation of the host after the guest has left, in the dipole's cell, with a search for lower electronic states, in our DFT code, 3 runs (576 atoms): 72 to 84 s each on one H100.", "HSE06 single point of the defect in the dipole's cell, with a search for lower electronic states, in our DFT code, 2 runs (576 atoms): 102 to 103 s each on one H100.", "HSE06 single point of the host alone in the dipole's cell, with a search for lower electronic states, in our DFT code (576 atoms): 87 s on one H200.", "HSE06 single point of the defect in the dipole's cell, with a search for lower electronic states, in our DFT code, 2 runs (576 atoms): 88 s each on one H200.", "r²SCAN relaxation of carriers that the clean core traps, in the dipole's cell, with a search for lower electronic states, in our DFT code, 2 runs (576 atoms): 49 to 93 s each on one H200.", "HSE06 single point of carriers that the clean core traps, in the dipole's cell, with a search for lower electronic states, in our DFT code (576 atoms): 87 s on one H200.", "dielectric-dependent r²SCAN hybrid single point of the defect in the dipole's cell, with a search for lower electronic states, in our DFT code (576 atoms): 125 s on one H100.", "dielectric-dependent r²SCAN hybrid single point of the host alone in the dipole's cell, with a search for lower electronic states, in our DFT code (576 atoms): 120 s on one H200.", "r²SCAN relaxation of the host alone in the perfect supercell, with a search for lower electronic states, in our DFT code (576 atoms): 41 s on one H100.", "r²SCAN relaxation of the defect in the perfect supercell, with a search for lower electronic states, in our DFT code, 3 runs (576 atoms): 49 to 56 s each on one H200.", "HSE06 single point of the defect in the perfect supercell, with a search for lower electronic states, in our DFT code (576 atoms): 93 s on one H200.", "HSE06 single point of the host alone in the perfect supercell, with a search for lower electronic states, in our DFT code (576 atoms): 87 s on one H200.", "dielectric-dependent r²SCAN hybrid single point of the defect in the perfect supercell, with a search for lower electronic states, in our DFT code (576 atoms): 117 s on one H200.", "dielectric-dependent r²SCAN hybrid single point of the host alone in the perfect supercell, with a search for lower electronic states, in our DFT code (576 atoms): 114 s on one H200."]}